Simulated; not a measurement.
{"material": "amorphous SiO₂/largely crystalline HfO₂ with an oxide layer of Sn, at 3.6×10¹⁴ cations/cm²", "family": "thinner and thicker dipole layers between amorphous silica and largely crystalline hafnia", "design": {"dopant": "Sn", "codopant": null, "share": 50, "cations": 4}, "added_cations_1e14_per_cm2": {"Sn": 3.63}, "method": "Learned potentials made this structure. NEP89 quenched the two films, and PET-MAD relaxed them, and then, with every mass set to 25 u, melted the middle of the stack at 5000 K, held it at 3200 K for 4.5 ps, cooled it to 1400 K in 9 ps and then to 100 K, and relaxed it. r²SCAN at 500 eV (PAW, Γ point, dipole correction) then relaxed it for up to 12 steps, towards 0.12 eV/Å. Atoms tagged 0 stayed where the potentials put them, and those tagged 2 moved as one body. The undoped stacks' and crystalline oxides' values were calculated beforehand in the DFT code, with the same PAW files. A threshold shift is the vacuum step of a blank, which is the same stack with a layer of HfO₂, less this stack's. The blank's layer has as many cations as this one. What HSE06 adds to the blank is taken from a blank with eight. No cell was tested for whether bonds still join the silica to the hafnia.", "check_against_measurements": "At this dose the method failed its check. With La, Al and Y, mean shifts from the blank were 0.165 V off, where predicting no shift gives 0.166, though the three came out in the measured order. From the stack with no layer, which wasn't the check's zero, they were 0.05 V off. The measured values were interpolated or scaled from other doses, and the other elements and quantities are unchecked at this one. No measured shift was compared for Sn.", "limits": "There is no silicon channel, gate metal or fixed charge, and the layer was put at the interface by hand. The potentials have no explicit long-range electrostatics. PET-MAD's energies favour large dipoles more than r²SCAN's do, so it probably exaggerates differences between layers. The slab's free faces can set its gap. The melt's height is fixed by an assumed volume for each oxide, which the added thickness mostly repeats.", "note": "This is one small glass. Its step scatters from glass to glass by 0.6 to 1.2 V, depending on the layer, so only the mean of many is a prediction. A state's shares are as the DFT code divides it among the atoms, and another division would give other shares.", "zero_of_the_shifts": "The blank only adds HfO₂ to HfO₂, which should shift nothing, yet its vacuum step lies 0.21 ± 0.05 V from that of the stack with no layer, for an unknown cause. So the zero of these shifts is unsure by about that much, and those from the blank were mostly more negative than the measured ones. This layer's mean shift is negative from the blank and positive from the stack with no layer, so the calculation doesn't show which way it moves a threshold.", "threshold_shift_of_all_cells_V": {"mean": -0.082, "standard_error": 0.066, "cells": 118, "mean_from_the_stack_with_no_layer": 0.111}, "r2SCAN": {"vacuum_step_hafnia_less_silica_eV": -2.188, "slab_gap_eV": 1.935, "highest_filled_state_shares": {"O": 0.95, "Si": 0.02, "Hf": 0.02, "Sn": 0.01}, "lowest_empty_state_shares": {"O": 0.49, "Si": 0.0, "Hf": 0.06, "Sn": 0.45}, "threshold_shift_V": 1.674, "largest_force_left_eV_per_angstrom": 1.43, "dopants": {"Sn": {"effective_coordination_number": 4.63, "oxygen_bond_angstrom": 2.014, "share_of_its_oxygens_on_Si": 0.35, "share_of_its_oxygens_on_Hf": 0.71}}, "Si_O_Si_bridges": 44, "oxygens_on_one_Si": 8, "O_O_bonds": 0}, "structure_from_the_learned_potentials": {"cell_angstrom": [10.5, 10.5, 28.0], "elements": "O O O Si O O Si O O Si Si Si O O Si Si O Si O Si O Si Si Si O O Si O Si O O O Si Si O O Si O O Si O O Si O O O O O O O O O O Si O Si Si O O Si O O O O O O O O Si O O O O Hf Hf O O O O O O O O Hf Hf O O Hf O O O Hf O O O O Hf Hf O O O O Hf O Hf O O O Hf O Hf Hf O O O O O Hf Hf Hf O O O Hf Hf O O Hf O Hf O O O Hf O Hf O O O O Hf O Hf O Sn O O Sn O O O Sn O O Sn O", "tags": "011011110011110001000010000011011101011110111101000011001110011110001010212112212221211212111111112222111222212212111221122122111222221121122211111111111111", "positions_angstrom": [[9.99, 1.163, 5.322], [6.918, 1.023, 10.953], [3.661, 9.354, 13.642], [6.334, 0.602, 7.112], [10.294, 8.107, 9.229], [7.853, 5.467, 12.477], [9.05, 4.75, 13.294], [0.594, 9.223, 11.361], [8.33, 4.993, 7.815], [7.31, 4.896, 9.079], [0.022, 1.844, 9.265], [4.211, 8.804, 9.713], [8.602, 9.656, 10.378], [0.618, 2.879, 10.341], [10.016, 8.405, 7.703], [2.273, 7.023, 6.932], [2.165, 5.665, 6.034], [7.715, 6.726, 11.492], [5.89, 4.426, 8.398], [10.462, 2.546, 6.111], [2.137, 4.033, 8.103], [7.879, 7.685, 5.889], [5.178, 3.868, 10.65], [8.198, 4.75, 6.198], [9.816, 9.944, 7.202], [5.176, 10.099, 6.56], [4.969, 8.501, 6.782], [7.59, 0.715, 6.094], [5.311, 0.982, 10.962], [7.508, 6.298, 9.896], [8.616, 7.689, 7.326], [4.869, 10.246, 10.048], [1.003, 4.095, 11.354], [9.784, 8.604, 10.67], [2.608, 6.528, 8.457], [6.838, 3.972, 10.398], [9.007, 10.452, 5.877], [2.315, 3.92, 12.272], [3.983, 4.783, 9.959], [7.866, 0.451, 9.804], [2.518, 0.34, 11.645], [3.49, 7.952, 6.338], [3.596, 4.649, 13.023], [9.191, 7.42, 11.549], [8.944, 1.615, 9.536], [4.876, 0.852, 12.497], [8.546, 9.016, 5.125], [10.215, 4.366, 12.249], [6.987, 0.029, 8.477], [0.841, 7.789, 6.981], [8.214, 6.169, 5.355], [1.482, 3.083, 5.75], [9.837, 7.481, 16.871], [3.405, 0.346, 13.019], [6.249, 7.796, 6.044], [5.566, 3.624, 6.999], [2.576, 5.138, 9.256], [6.632, 7.726, 12.095], [0.891, 0.511, 9.476], [2.477, 4.132, 6.519], [10.492, 2.224, 7.694], [4.748, 2.345, 10.297], [4.254, 7.816, 10.946], [2.63, 9.192, 9.489], [4.971, 4.188, 12.225], [5.664, 2.043, 7.312], [4.088, 3.887, 6.371], [4.992, 8.235, 8.371], [1.701, 10.058, 10.504], [6.736, 4.058, 5.951], [1.383, 5.296, 10.329], [9.41, 3.754, 5.768], [3.551, 0.306, 20.861], [4.305, 9.129, 16.053], [2.138, 5.562, 21.346], [4.788, 5.611, 18.933], [2.325, 9.028, 16.108], [8.759, 2.064, 22.826], [8.761, 9.06, 22.827], [3.354, 3.506, 17.315], [1.023, 0.313, 21.061], [6.274, 3.814, 21.061], [0.701, 9.063, 22.873], [3.782, 2.437, 15.555], [10.055, 0.312, 22.453], [1.029, 0.291, 17.931], [3.62, 0.676, 16.64], [2.139, 9.062, 21.346], [5.733, 2.241, 15.425], [8.76, 5.564, 22.828], [10.15, 2.618, 18.643], [4.514, 3.528, 18.888], [2.883, 1.36, 14.12], [6.176, 10.07, 16.309], [3.644, 4.071, 14.495], [7.343, 9.067, 19.277], [3.336, 7.076, 18.682], [6.455, 0.137, 18.215], [8.802, 7.307, 20.868], [3.509, 9.06, 22.819], [8.803, 0.308, 20.87], [0.7, 2.063, 22.874], [8.651, 7.546, 18.666], [7.318, 7.497, 17.123], [8.379, 3.812, 18.643], [6.275, 0.315, 21.06], [3.549, 3.81, 20.863], [1.021, 3.812, 21.058], [4.802, 7.312, 22.448], [1.77, 6.912, 17.557], [7.391, 9.063, 21.354], [2.137, 2.063, 21.346], [4.662, 9.474, 18.268], [5.948, 2.063, 22.874], [2.283, 5.328, 19.327], [7.58, 5.725, 19.171], [10.011, 8.993, 18.999], [4.802, 0.311, 22.446], [10.055, 3.812, 22.452], [0.953, 8.697, 17.455], [2.383, 2.243, 19.276], [1.024, 7.312, 21.06], [6.276, 7.314, 21.063], [1.278, 3.866, 18.296], [4.802, 3.812, 22.447], [5.949, 5.562, 22.875], [8.523, 4.192, 16.63], [3.128, 0.382, 18.542], [4.464, 7.248, 16.984], [7.389, 2.064, 21.353], [3.507, 2.06, 22.816], [3.509, 5.564, 22.818], [0.702, 5.561, 22.872], [10.054, 7.312, 22.452], [8.418, 0.256, 17.444], [6.044, 5.973, 17.338], [3.551, 7.308, 20.861], [7.67, 1.933, 19.272], [2.324, 8.946, 19.179], [8.8, 3.811, 20.87], [7.39, 5.563, 21.355], [5.949, 9.065, 22.874], [9.693, 0.596, 18.82], [6.152, 5.354, 15.482], [4.776, 7.764, 12.872], [6.302, 3.861, 17.872], [3.536, 6.256, 13.08], [7.528, 8.763, 15.302], [9.613, 5.768, 14.43], [4.999, 1.555, 18.817], [1.032, 4.216, 16.387], [7.043, 3.644, 15.336], [10.041, 5.214, 18.432], [8.377, 3.411, 13.921], [10.11, 5.545, 16.327], [5.573, 8.126, 14.7]]}, "structure_after_r2SCAN": {"cell_angstrom": [10.5, 10.5, 28.0], "elements": "O O O Si O O Si O O Si Si Si O O Si Si O Si O Si O Si Si Si O O Si O Si O O O Si Si O O Si O O Si O O Si O O O O O O O O O O Si O Si Si O O Si O O O O O O O O Si O O O O Hf Hf O O O O O O O O Hf Hf O O Hf O O O Hf O O O O Hf Hf O O O O Hf O Hf O O O Hf O Hf Hf O O O O O Hf Hf Hf O O O Hf Hf O O Hf O Hf O O O Hf O Hf O O O O Hf O Hf O Sn O O Sn O O O Sn O O Sn O", "tags": "011011110011110001000010000011011101011110111101000011001110011110001010212112212221211212111111112222111222212212111221122122111222221121122211111111111111", "positions_angstrom": [[9.99, 1.163, 5.322], [6.936, 0.974, 10.998], [3.734, 9.024, 13.618], [6.334, 0.602, 7.112], [10.278, 8.066, 9.23], [7.755, 5.467, 12.485], [8.894, 4.518, 13.119], [0.598, 9.167, 11.338], [8.33, 4.993, 7.815], [7.31, 4.896, 9.079], [0.035, 1.782, 9.238], [4.207, 8.686, 9.724], [8.578, 9.6, 10.384], [0.694, 2.789, 10.306], [10.016, 8.405, 7.703], [2.273, 7.023, 6.932], [2.165, 5.665, 6.034], [7.727, 6.713, 11.468], [5.89, 4.426, 8.398], [10.462, 2.546, 6.111], [2.137, 4.033, 8.103], [7.879, 7.685, 5.889], [5.145, 3.752, 10.67], [8.198, 4.75, 6.198], [9.816, 9.944, 7.202], [5.176, 10.099, 6.56], [4.969, 8.501, 6.782], [7.59, 0.715, 6.094], [5.334, 0.852, 11.027], [7.54, 6.288, 9.891], [8.616, 7.689, 7.326], [4.941, 10.036, 10.213], [0.956, 4.044, 11.292], [9.77, 8.564, 10.663], [2.608, 6.528, 8.457], [6.79, 3.972, 10.418], [9.007, 10.452, 5.877], [2.197, 3.891, 12.308], [3.954, 4.682, 9.994], [7.864, 0.414, 9.811], [2.605, 0.12, 11.576], [3.49, 7.952, 6.338], [3.532, 4.413, 13.108], [9.193, 7.396, 11.588], [8.965, 1.561, 9.557], [4.874, 0.669, 12.573], [8.546, 9.016, 5.125], [10.061, 4.267, 12.054], [6.987, 0.029, 8.477], [0.841, 7.789, 6.981], [8.214, 6.169, 5.355], [1.482, 3.083, 5.75], [9.097, 7.168, 16.426], [3.422, 0.032, 12.961], [6.249, 7.796, 6.044], [5.566, 3.624, 6.999], [2.577, 5.124, 9.25], [6.623, 7.735, 12.018], [0.899, 0.438, 9.438], [2.477, 4.132, 6.519], [10.492, 2.224, 7.694], [4.746, 2.204, 10.351], [4.146, 7.602, 10.901], [2.661, 9.127, 9.424], [4.9, 3.98, 12.281], [5.664, 2.043, 7.312], [4.088, 3.887, 6.371], [4.992, 8.235, 8.371], [1.7, 9.953, 10.428], [6.736, 4.058, 5.951], [1.364, 5.27, 10.315], [9.41, 3.754, 5.768], [2.97, -0.469, 20.657], [3.899, 8.576, 15.906], [1.557, 4.788, 21.142], [4.112, 4.911, 18.744], [1.95, 8.443, 15.959], [8.178, 1.289, 22.621], [8.18, 8.285, 22.622], [2.85, 2.795, 17.22], [0.442, -0.462, 20.856], [5.693, 3.04, 20.857], [0.12, 8.289, 22.668], [3.586, 1.929, 15.462], [9.474, -0.462, 22.249], [0.471, -0.371, 17.726], [3.294, 0.083, 16.525], [1.558, 8.288, 21.142], [5.544, 1.727, 15.241], [8.179, 4.79, 22.624], [9.546, 1.901, 18.462], [4.007, 2.825, 18.796], [2.677, 0.895, 14.062], [5.742, 9.595, 16.329], [3.443, 3.642, 14.509], [6.913, 8.377, 19.105], [2.603, 6.275, 18.379], [5.868, -0.526, 18.285], [8.222, 6.532, 20.664], [2.928, 8.286, 22.615], [8.222, -0.467, 20.666], [0.12, 1.289, 22.67], [8.262, 6.702, 18.583], [6.764, 6.775, 17.184], [7.797, 3.112, 18.371], [5.694, -0.46, 20.856], [2.969, 3.035, 20.658], [0.441, 3.038, 20.854], [4.222, 6.538, 22.243], [0.958, 6.186, 17.156], [6.81, 8.289, 21.149], [1.556, 1.289, 21.141], [4.167, 8.824, 18.148], [5.368, 1.288, 22.67], [1.597, 4.607, 19.084], [6.953, 4.98, 19.005], [9.571, 8.226, 18.842], [4.221, -0.463, 22.242], [9.474, 3.037, 22.248], [0.402, 8.141, 17.119], [1.793, 1.456, 19.085], [0.443, 6.537, 20.856], [5.695, 6.54, 20.858], [0.748, 3.014, 18.162], [4.222, 3.038, 22.243], [5.368, 4.788, 22.671], [8.111, 3.547, 16.416], [2.61, -0.33, 18.345], [3.906, 6.606, 16.815], [6.808, 1.289, 21.148], [2.927, 1.286, 22.612], [2.929, 4.789, 22.613], [0.122, 4.787, 22.668], [9.474, 6.537, 22.248], [8.088, -0.794, 17.053], [5.461, 5.263, 17.241], [2.971, 6.534, 20.657], [7.174, 1.065, 18.945], [1.764, 8.152, 18.865], [8.219, 3.036, 20.666], [6.809, 4.789, 21.15], [5.368, 8.29, 22.67], [9.156, -0.187, 18.655], [5.806, 4.781, 15.386], [4.824, 7.478, 12.755], [5.758, 3.149, 17.781], [3.632, 6.03, 13.309], [7.232, 8.299, 15.911], [9.512, 5.313, 14.383], [4.443, 0.859, 18.84], [0.481, 3.436, 16.31], [6.772, 3.179, 14.923], [9.36, 4.783, 18.26], [8.129, 3.145, 13.544], [9.839, 5.027, 16.26], [5.714, 7.698, 14.695]]}, "run_times": ["melt and quench of 2 cells with the learned potential PET-MAD, 64 runs (156 atoms): 2,024 to 5,084 s each on 4 vCPUs (AMD EPYC, Intel Xeon).", "r²SCAN relaxation, 128 runs (156 atoms): 91 to 918 s each on 16 vCPUs (AMD EPYC, Intel Xeon).", "HSE06 single point, 4 runs (156 atoms): 401 to 711 s each on 16 vCPUs (AMD EPYC, Intel Xeon)."]}